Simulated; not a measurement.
{"formula": "LiAlO2", "space_group": "P4_12_12", "property": "sound speeds, the Debye temperature, and rough estimates of the thermal conductivity", "method": {"name": "Christoffel's equation for sound, starting from the crystal as relaxed in rev-vdW-DF2", "program": "VASP 6.6.1", "run_in": "rev-vdW-DF2", "by_quantity": ["Debye temperature, longitudinal speed of sound, transverse speed of sound: rev-vdW-DF2, from the elastic constants"], "in_general": "The elastic constants, from strained cells in the ground state's own method, give the speeds and the Debye temperature. Cahill's model gives the conductivity of a glass, and Slack's formula a rough one for the crystal, with no scattering calculated and the anharmonicity guessed from Poisson's ratio. In our test on 51 measured crystals, with r²SCAN's elastic constants, Slack's was typically off by a factor of 2.6, either way. The ground state's own program gives the stresses. Our own scripts fit the elastic constants to them, and apply the published formulas."}, "structure": {"cell": {"a": 5.192, "c": 6.278}, "sites": [["Li", "4a", 0.1864, 0.1864, 0], ["Al", "4a", 0.8244, 0.8244, 0], ["O", "8b", 0.1652, 0.7926, 0.9793]], "relaxed_in": "rev-vdW-DF2", "starting_structure": "a measured one from the Crystallography Open Database"}, "values": {"longitudinal_sound_speed_of_a_polycrystal_in_km/s": 7.97, "shear_sound_speed_of_a_polycrystal_in_km/s": 4.45, "Debye_mean_of_the_sound_speeds_in_km/s": 4.94, "highest_sound_speed_in_any_direction_in_km/s": 8.35, "lowest_sound_speed_in_any_direction_in_km/s": 3.62, "acoustic_impedance_of_a_polycrystal_in_MRayl": 20.6, "Debye_temperature_from_the_elastic_constants_in_K": 669, "least_lattice_thermal_conductivity_at_300_K_by_Cahill's_model_in_W/(m_K)": 1.45, "lattice_thermal_conductivity_at_300_K_by_Slack's_formula_in_W/(m_K)": 6.9}, "notes_on_the_results": {"notes": ["Sound, from the elastic constants by VASP's rev-vdW-DF2: in a polycrystal 7.97 km/s lengthwise and 4.45 in shear, from a bulk modulus of 95.8 GPa, a shear modulus of 51.3 GPa and a density of 2.59 g/cm³. Its acoustic impedance is 20.6 MRayl.", "The three waves' speeds in km/s are 7.30, 4.93 and 4.83 along a; 8.21, 4.83 and 4.83 along c. Over all directions they range from 3.62 to 8.35.", "Debye temperature: 669 K, from a mean speed of 4.94 km/s, which is over the single crystal's directions and weights the slowest waves most.", "Cahill's model gives 1.45 W/(m K) at 300 K for the conductivity that its lattice would have as a glass, which is roughly the least that it could have.", "Slack's formula gives 6.9 W/(m K) at 300 K, for 16 atoms in the primitive cell and a Grüneisen parameter of 1.62, which is only guessed from Poisson's ratio, 0.27. No scattering of phonons was calculated."]}, "run_times": {"this_calculation": ["The learned potential PET-OMat, finite-difference Hessian to precondition DFT's relaxation, 5 runs (16 atoms): 7 to 11 s each on 4 vCPUs (Intel Xeon), summing to 47 s.", "VASP, rev-vdW-DF2 relaxation in a fixed cell for the elastic constants, 5 runs (16 atoms, 96 k-points): from 37 s (1 step) to 1.8 min (3 steps) on 32 vCPUs, summing to 6.9 min.", "Together these used 3.7 vCPU-hours."]}}